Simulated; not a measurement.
{"formula": "NaSmS2", "space_group": "R-3m", "property": "effective masses", "method": {"name": "r²SCAN without spin–orbit coupling or phonons, as the bare bands' conductivity masses, averaged over each edge's carriers at 300 K", "program": "Our DFT code and BoltzTraP2 26.3.1", "known_error": "We have no test with 4f electrons in the core, and in our tests against HSE06 with spin–orbit coupling, r²SCAN's mean masses were 8% off for the electrons of 12 semiconductors and 13% off for the holes of nine, which were mostly too light."}, "notes": ["A carrier's mass is the harmonic mean over directions.", "The distance to the next band is the least at one k-point, among the states within 0.1 eV of the edge.", "Real 4f levels, which are left out, can lie within the gap, and then take the place of a band edge.", "Spin–orbit coupling splits a degenerate valence top, and can make the holes' density-of-states mass lighter.", "Coordinates of k are in the reciprocal axes of the conventional cell.", "The remaining notes are on the crystal's structure and ground state.", "Sm is calculated as trivalent, with its 4f electrons held in the core, so their moment and levels are left out. Its PAW file is pslibrary's, regenerated with an added f projector that was set by agreement with VASP.", "The gap in r²SCAN is usually too narrow, but the 4f levels that are left out, above all Pr's and Tb's, can really lie inside a wide gap, and make the real one narrower still."], "caution": "The crystal's structure or ground state is in some doubt; see the notes after the results.", "structure": {"cell": {"a": 4.063, "c": 19.901}, "sites": [["Na", "3a", 0, 0, 0], ["Sm", "3b", 0, 0, 0.5], ["S", "6c", 0, 0, 0.2443]], "relaxed_in": "r²SCAN", "starting_structure": "a calculated one from the Materials Project"}, "values": {"electron_mass_mₑ": 0.55, "electron_masses_by_direction_mₑ": {"in the ab plane": 0.49, "along c": 0.69}, "electron_density_of_states_mass_mₑ": 1.4, "effective_density_of_conduction_states_at_300_K_per_cm3": 3.9e+19, "conduction_bottom_at": "zone-boundary point k = (0, 0.5, 1)", "distance_to_the_next_conduction_band_eV": 2.6, "hole_mass_mₑ": 1.4, "hole_masses_by_direction_mₑ": {"in the ab plane": 1.5, "along c": 1.1}, "hole_density_of_states_mass_mₑ": 3.7, "effective_density_of_valence_states_at_300_K_per_cm3": 1.8e+20, "valence_top_at": "Γ", "distance_to_the_next_valence_band_eV": 0.0}, "ground_state": {"method": "r²SCAN", "program": "our DFT code", "energy_above_hull_meV_per_atom": 0, "magnetic_order_without_4f_moments": "none"}, "notes_on_the_results": {"notes": ["Two bands meet at the valence top.", "The remaining notes are on the crystal's structure and ground state.", "Learned potentials relaxed some other structures of this formula and put them higher, and DFT didn't calculate them, so one may still be lower."]}, "run_times": {"this_property": ["Our DFT code, r²SCAN single point with band energies, 6 runs (4 atoms, 108 k-points): from 5 s (bands at 58 k-points) to 11 s (bands at 320 k-points) on 4 vCPUs (AMD EPYC), summing to 50 s.", "BoltzTraP2, band interpolation and Boltzmann transport (4 atoms, 4 bands, 808 irreducible k-points): 38 s on 4 vCPUs (Intel Xeon).", "Together these used 5.9 vCPU-minutes."]}}